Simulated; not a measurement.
{"defect": "Al in place of Ga", "place": "4.2 Å into the GaN from interface 2, the N face, (000-1), of GaN against Al₀.₂₅Ga₀.₇₅N", "stack": "Al₀.₂₅Ga₀.₇₅N on GaN(0001)", "series": ["Al on the Ga site of GaN in a stack of Al₀.₂₅Ga₀.₇₅N on GaN(0001), by its depth at interface 2, the N face, (000-1), of GaN against Al₀.₂₅Ga₀.₇₅N"], "model": "The clean cell has 320 atoms and is 12.7 × 11.0 Å in the plane. It repeats 13 Å of GaN and 13 Å of Al₀.₂₅Ga₀.₇₅N, with no vacuum. The cell is a coherent (0001) superlattice of 13 Å of GaN and 13 Å of Al₀.₂₅Ga₀.₇₅N, with GaN's r²SCAN lattice constant in the plane (a = 3.184 Å). The Al₀.₂₅Ga₀.₇₅N is stretched by 0.7%. An alloy is ordered, so that each site's four neighbours have their sublattice's mean composition, and its band edges differ somewhat from a random one's. The stack has no carriers to screen its interfaces' polarisation charges, so each layer has a field, and there is no electron gas. It was built from the ideal lattices, and r²SCAN relaxed its atoms and its period.", "method": "Plane-wave PAW DFT in our DFT code, with waves that fade out about a cutoff of 510 eV and end at 561, the one k-point (¼, ¼, ¼) and 0.01 eV of Gaussian smearing. The meta-GGA r²SCAN and the screened hybrid HSE06 each relaxed all the atoms, at a fixed lattice. The learned potential PET-MAD, which knows no charge, relaxed 52 starts near this site and proposed 12 forms. Rough neutral single points, and then the relaxed states' orbitals, suggested which charges could be stable with the Fermi level between about -0.2 and 3.5 eV on HSE06's scale below. No charge past ±4 was tried, nor past ±2 in a cell that differs from the clean one only by an O atom or an added H. r²SCAN relaxed the likeliest forms, and some that were built by rule, with the charge +2, +1, 0 or −1. In each charge that it held, it also relaxed any new form among the lowest two that another learned potential found from those forms and 32 or more distortions. That search had two rounds, whose starts and forms are counted together, repeats included. The second had more and other distortions, and handed up to twice as many forms to r²SCAN. HSE06 relaxed the lowest of them and further starts, with the charge 0 or −1. Each charge's lowest state was then solved again, in every functional, with a free spin and a search for lower electronic states. A charge counts only if it stays at the defect. Its periodic images are removed by this study's own solution of Komsa and Pasquarello's model, with a Gaussian charge and a fitted dipole between layers of calculated permittivity, lined up at the far atoms. As a check, HSE06 relaxed each state again in a cell of twice the area, without that search. A layer's band edges are calculated apart, in the same functional on a k-mesh, and lined up by the potential at its inner atoms. They are the bulk material's, and lack a thin layer's confinement, though a monolayer's are those of the lone sheet. A crystal's have r²SCAN's shift from spin–orbit coupling, which nothing else has, and a glass's lie in the tails of its bands. No energy has vibrations or temperature.", "known_errors": "Against 10 measured levels of dangling bonds at Si and SiC under SiO₂, HSE06 was 0.58 eV off on average (28% of the gap). That failed our check, as it did no better between like cases than predicting no change. On Si its +1/0 levels were on average 0.31 eV too low (28%), and its 0/−1 levels 0.13 eV too high (12%). On SiC those of a C adatom over a second-layer C, which may not be the measured centre, were 2.01 eV too high (62%). Against 46 measured levels of main-group defects in bulk crystals, placed in the middle of such stacks' channels, HSE06 gave a value for 43, and was 0.13 eV off on average (7% of the gap). That missed our marks, but beat predicting no change between like cases. Against 24 measured levels of transition metals placed likewise, HSE06 was 0.18 eV off on average (13% of the gap). That passed our check. Against 7 measured valence offsets of heterojunctions, HSE06 was 0.12 eV off on average (23% of their size). That missed our marks, but beat predicting no change between like cases. HSE06's isotropic hyperfine couplings were a median of 22% from 9 measured ones. That missed our marks, but beat predicting no change between like cases. A 4×4 k-mesh moved r²SCAN's formation energies of seven defects by up to 0.03 eV (about 1%) in a stack on Si that is 12 Å wide, and a Si vacancy's by 0.18 eV (about 5%) in one of 11 Å. The search for forms had one round unless the method says two, and it can miss a lower one, above all in a glass. After one round, a harder search put some charge over 0.1 eV lower in r²SCAN in 18 of 70 random defects, by 0.55 eV on average (19% of those formation energies) and up to 1.3. After two, a third round did so in 8 of 50 others, by 0.47 eV on average (23% of those formation energies) and up to 1.0. A state with fewer than two unpaired electrons had our DFT code's light search for lower electronic states, and its standard one lowered none of 180 such states. In 139 defects, VASP's r²SCAN levels on the same structures differed by 0.02 eV on average (0.8% of the first layer's HSE06 gap).", "notes": ["None of the other charges that were tried gave HSE06 a deep level in that range. This cell can't show a shallow level."], "conventions": "Edges, levels and orbitals count from each functional's own valence edge of GaN, where that layer comes nearest to the defect. A formation energy has the Fermi level there, and exchanges atoms with fcc Al and α-Ga. A solid element has its r²SCAN structure, a dense k-mesh, and no spin unless it's Cr, Mn, Fe, Co or Ni. A hybrid's energy for a metal is a doubtful zero, as the program often warned there of an unstable state, and its search lowered Co and Ni by 0.1 to 0.3 eV an atom. Atoms keep their numbers in the clean stack. The near atoms' places count from the defect's centre, with z across the layers. Each is at its periodic image nearest that, so a bond may cross the cell's edge. An IAO charge is an atom's charge in our DFT code's intrinsic atomic orbitals.", "the_site_in_the_clean_stack_in_HSE06": {"atoms": [{"atom": "Ga57", "bonds_angstrom": ["N 1.944", "N 1.946", "N 1.946", "N 1.957"], "bond_angles_degrees": [108.9, 109.1, 109.1, 109.9, 109.9, 110.0], "iao_charge": 0.85}]}, "band_edges_eV": {"HSE06": {"GaN": {"valence": 0.0, "conduction": 3.21}, "Al₀.₂₅Ga₀.₇₅N": {"valence": -0.17, "conduction": 3.54}}, "HISS": {"GaN": {"valence": 0.0, "conduction": 4.06}, "Al₀.₂₅Ga₀.₇₅N": {"valence": -0.2, "conduction": 4.4}}, "TASK": {"GaN": {"valence": 0.0, "conduction": 3.11}, "Al₀.₂₅Ga₀.₇₅N": {"valence": -0.18, "conduction": 3.5}}, "r²SCAN": {"GaN": {"valence": 0.0, "conduction": 2.36}, "Al₀.₂₅Ga₀.₇₅N": {"valence": -0.17, "conduction": 2.72}}, "G₀W₀ from HSE06, in the bulk crystal, on HSE06's scale, with no like correction to the defect's levels": {"known_error": "G₀W₀'s edges aren't shown to be better than the hybrids'. It has no vertex terms or vibrations, its gap of Si is 1.41 eV, or 26% over the 1.12 measured at room temperature, and a start from r²SCAN made seven crystals' gaps 6 to 15% narrower.", "GaN": {"valence": -0.8, "conduction": 3.11}, "Al₀.₂₅Ga₀.₇₅N": {"valence": -1.0, "conduction": 3.48}}}, "lowest held charges as the Fermi level rises through the gap of GaN": {"HSE06": ["0"], "HISS": ["0"], "TASK": ["0"], "r²SCAN": ["0"]}, "charge_states": [{"charge": "0", "formation_energy_eV": {"HSE06": -1.86, "HISS": -1.94, "r²SCAN": -1.92}, "in_HSE06": {"net_spin_moment_mu_B": 0, "atoms": [{"atom": "Al321", "bonds_angstrom": {"N33": 1.894, "N37": 1.896, "N46": 1.896, "N73": 1.907}, "bond_angles_degrees": [108.7, 109.0, 109.0, 110.0, 110.0, 110.1], "iao_charge": 1.08}], "new_bonds_angstrom": {"N33–Al321": 1.89, "N37–Al321": 1.9, "N46–Al321": 1.9, "N73–Al321": 1.91}, "largest_move_of_a_host_atom_angstrom": {"within 5 Å": 0.05, "beyond": 0.0}, "included_correction_for_periodic_images_eV": 0.0, "near_atoms_angstrom": {"Al321": [0.0, 0.0, 0.0], "N33": [0.0, 1.79, -0.61], "N37": [1.55, -0.89, -0.62], "N46": [-1.55, -0.89, -0.62], "N73": [0.0, 0.0, 1.91], "Ga17": [0.0, 1.83, -2.57], "Ga21": [1.59, -0.91, -2.58], "Ga30": [-1.59, -0.91, -2.58], "Ga85": [1.58, -0.91, 2.59], "Ga94": [-1.58, -0.91, 2.59], "Ga81": [0.0, 1.83, 2.59], "Ga63": [1.59, -2.75, 0.0], "Ga56": [-1.59, -2.75, 0.0], "Ga50": [-3.17, 0.0, 0.01], "Ga49": [3.17, 0.0, 0.01], "Ga53": [1.59, 2.75, 0.0], "Ga61": [-1.59, 2.75, 0.0]}}, "change of HSE06's formation energy in a cell of twice the area, eV": 0.0}], "to_add_to_HSE06's_formation_energies_eV": {"with Ga from GaN that is in equilibrium with the element N": -1.12}, "charges_tried_and_not_held": {"HSE06": {"−1": "an electron lay in the stack's own empty states, wholly or in part"}, "r²SCAN": {"+2": "a hole lay in the stack's own filled states, wholly or in part", "+1": "a hole lay in the stack's own filled states, wholly or in part", "−1": "an electron lay in the stack's own empty states, wholly or in part"}}, "agreement_of_the_functionals": {"formation_energies_of_one_sign": "1 of 1"}, "run_times": ["r²SCAN relaxation in our DFT code, 7 runs (320 atoms): 90 to 509 s each on 16 vCPUs (AMD EPYC, Intel Xeon, Intel Xeon 6975P-C).", "search of the defect's forms with the learned potential PET-MAD, 2 runs (320 atoms): 142 to 199 s each on 16 vCPUs (AMD EPYC).", "r²SCAN single point with a search for lower states in our DFT code, 2 runs (320 atoms): 120 to 272 s each on 32 vCPUs (AMD EPYC, Intel Xeon).", "r²SCAN rough single points on the proposed forms in our DFT code, 2 runs (320 atoms): 228 to 236 s each on 16 vCPUs (AMD EPYC, Intel Xeon).", "r²SCAN relaxation in our DFT code, 3 runs (320 atoms): 202 to 440 s each on 32 vCPUs (AMD EPYC, Intel Xeon).", "relaxations with a learned potential, and not DFT, 2 runs (320 atoms): 6 to 12 s each on one shared H100.", "HSE06 relaxation in our DFT code, 3 runs (320 atoms): 226 to 995 s each on 32 vCPUs (AMD EPYC).", "HSE06 single point with a search for lower states in our DFT code (320 atoms): 52 s on one H200.", "HSE06 single point with a search for lower states in our DFT code (320 atoms): 51 s on one H100.", "HISS single point with a search for lower states in our DFT code (320 atoms): 65 s on one H100.", "HISS single point with a search for lower states in our DFT code (320 atoms): 78 s on one H200.", "TASK single point with a search for lower states in our DFT code (320 atoms): 15 s on one H100.", "TASK single point with a search for lower states in our DFT code (320 atoms): 158 s on 32 vCPUs (AMD EPYC).", "HSE06 relaxation in our DFT code (640 atoms): 900 s on 60 vCPUs (AMD EPYC).", "HSE06 relaxation in our DFT code (640 atoms): 44 s on one H100."]}